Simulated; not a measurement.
{"formula": "Sm3WO6(BO3)", "space_group": "P6_3", "property": "infrared spectrum", "method": {"name": "r²SCAN, from the harmonic vibrations at Γ and the Born charges", "program": "our DFT code", "known_error": "In our tests of r²SCAN on 200 measured infrared and Raman lines of 41 crystals, half of the frequencies were within 1.6% and nine in ten within 7%, soft ones worst, but no intensity was compared with a measurement; none of those tests used our PAW files with 4f in the core."}, "notes": ["By symmetry, the optical modes are 14E2, seen in Raman spectra alone; 13A + 13E1, seen in both Raman and infrared spectra; and 14B, seen in neither.", "Only a few kinds of bond are examined in naming a mode's motion, so it may also stretch others.", "The lines are at their harmonic, transverse frequencies. Stability away from Γ wasn't calculated. Intensities are areas, averaged over directions and for a mole of the formula as it's written. A relative one has the largest as 100, and is null where symmetry forbids the line. Brackets give the direction of the field that is absorbed. Only the main shares of the kinetic energy are given.", "The values leave out spin–orbit coupling.", "The remaining notes are on the crystal's structure and ground state.", "Sm is calculated as trivalent, with its 4f electrons held in the core, so their moment and levels are left out. Its PAW file is pslibrary's, regenerated with an added f projector that was set by agreement with VASP.", "Sm's empty 4f level may really lie below the conduction band, and narrow the gap.", "The gap in r²SCAN is usually too narrow, unless a real 4f level lies inside it.", "The ground state's values with spin–orbit coupling are our DFT code's without it, plus the changes that VASP finds in r²SCAN, since our DFT code can't add it with our PAW files that hold 4f electrons in the core."], "structure": {"cell": {"a": 8.602, "c": 5.457}, "sites": [["Sm", "6c", 0.0838, 0.3584, 0], ["W", "2b", "1/3", "2/3", 0.4583], ["B", "2a", 0, 0, 0.3409], ["O", "6c", 0.048, 0.1778, 0.3496], ["O", "6c", 0.1366, 0.6204, 0.229], ["O", "6c", 0.1992, 0.73, 0.6631]], "relaxed_in": "r²SCAN", "starting_structure": "a calculated one from the Materials Project"}, "values": {"infrared_active_lines": 26, "strongest_line_cm-1": 1326, "its_intensity_km_per_mol": 2384, "total_intensity_km_per_mol": 13102, "highest_polar_longitudinal_frequency_cm-1": 1362, "lines": [{"frequency_cm-1": 90, "symmetry": "A (∥ c)", "relative_intensity": 0, "raman_active": true, "kinetic_energy": "Sm 68%, O 29%"}, {"frequency_cm-1": 97, "symmetry": "B", "relative_intensity": null, "raman_active": false, "kinetic_energy": "W 56%, Sm 23%, O 22%"}, {"frequency_cm-1": 99, "symmetry": "E1 (⊥ c)", "relative_intensity": 0, "raman_active": true, "kinetic_energy": "Sm 76%, O 19%"}, {"frequency_cm-1": 100, "symmetry": "E2", "relative_intensity": null, "raman_active": true, "kinetic_energy": "Sm 70%, W 26%"}, {"frequency_cm-1": 110, "symmetry": "B", "relative_intensity": null, "raman_active": false, "kinetic_energy": "Sm 88%"}, {"frequency_cm-1": 113, "symmetry": "E2", "relative_intensity": null, "raman_active": true, "kinetic_energy": "Sm 73%"}, {"frequency_cm-1": 122, "symmetry": "B", "relative_intensity": null, "raman_active": false, "kinetic_energy": "Sm 52%, O 48%"}, {"frequency_cm-1": 127, "symmetry": "E1 (⊥ c)", "relative_intensity": 3, "raman_active": true, "kinetic_energy": "Sm 94%"}, {"frequency_cm-1": 133, "symmetry": "A (∥ c)", "relative_intensity": 5, "raman_active": true, "kinetic_energy": "Sm 57%, O 29%"}, {"frequency_cm-1": 139, "symmetry": "E2", "relative_intensity": null, "raman_active": true, "kinetic_energy": "Sm 82%"}, {"frequency_cm-1": 160, "symmetry": "E1 (⊥ c)", "relative_intensity": 14, "raman_active": true, "kinetic_energy": "Sm 39%, W 33%, O 28%"}, {"frequency_cm-1": 162, "symmetry": "A (∥ c)", "relative_intensity": 11, "raman_active": true, "kinetic_energy": "O 66%, Sm 27%"}, {"frequency_cm-1": 178, "symmetry": "E2", "relative_intensity": null, "raman_active": true, "kinetic_energy": "Sm 53%, O 27%, W 20%"}, {"frequency_cm-1": 189, "symmetry": "A (∥ c)", "relative_intensity": 2, "raman_active": true, "kinetic_energy": "Sm 47%, O 27%, W 25%"}, {"frequency_cm-1": 191, "symmetry": "B", "relative_intensity": null, "raman_active": false, "kinetic_energy": "Sm 92%"}, {"frequency_cm-1": 211, "symmetry": "E2", "relative_intensity": null, "raman_active": true, "kinetic_energy": "O 72%"}, {"frequency_cm-1": 212, "symmetry": "E1 (⊥ c)", "relative_intensity": 27, "raman_active": true, "kinetic_energy": "O 72%, Sm 15%"}, {"frequency_cm-1": 230, "symmetry": "A (∥ c)", "relative_intensity": 2, "raman_active": true, "kinetic_energy": "O 53%, Sm 31%"}, {"frequency_cm-1": 252, "symmetry": "E2", "relative_intensity": null, "raman_active": true, "kinetic_energy": "O 84%", "motion": "shifts BO₃ groups"}, {"frequency_cm-1": 254, "symmetry": "B", "relative_intensity": null, "raman_active": false, "kinetic_energy": "O 48%, Sm 34%, W 18%"}, {"frequency_cm-1": 256, "symmetry": "A (∥ c)", "relative_intensity": 16, "raman_active": true, "kinetic_energy": "O 82%"}, {"frequency_cm-1": 256, "symmetry": "E1 (⊥ c)", "relative_intensity": 7, "raman_active": true, "kinetic_energy": "O 80%"}, {"frequency_cm-1": 263, "symmetry": "B", "relative_intensity": null, "raman_active": false, "kinetic_energy": "O 92%"}, {"frequency_cm-1": 294, "symmetry": "E1 (⊥ c)", "relative_intensity": 35, "raman_active": true, "kinetic_energy": "O 88%"}, {"frequency_cm-1": 296, "symmetry": "B", "relative_intensity": null, "raman_active": false, "kinetic_energy": "O 93%"}, {"frequency_cm-1": 301, "symmetry": "E2", "relative_intensity": null, "raman_active": true, "kinetic_energy": "O 93%"}, {"frequency_cm-1": 305, "symmetry": "A (∥ c)", "relative_intensity": 2, "raman_active": true, "kinetic_energy": "O 91%"}, {"frequency_cm-1": 310, "symmetry": "E1 (⊥ c)", "relative_intensity": 15, "raman_active": true, "kinetic_energy": "O 94%"}, {"frequency_cm-1": 358, "symmetry": "B", "relative_intensity": null, "raman_active": false, "kinetic_energy": "O 80%, B 18%", "motion": "shifts BO₃ groups"}, {"frequency_cm-1": 360, "symmetry": "E2", "relative_intensity": null, "raman_active": true, "kinetic_energy": "O 98%", "motion": "turns BO₃ groups"}, {"frequency_cm-1": 389, "symmetry": "A (∥ c)", "relative_intensity": 75, "raman_active": true, "kinetic_energy": "O 87%"}, {"frequency_cm-1": 395, "symmetry": "B", "relative_intensity": null, "raman_active": false, "kinetic_energy": "O 87%"}, {"frequency_cm-1": 401, "symmetry": "E1 (⊥ c)", "relative_intensity": 80, "raman_active": true, "kinetic_energy": "O 90%"}, {"frequency_cm-1": 435, "symmetry": "E2", "relative_intensity": null, "raman_active": true, "kinetic_energy": "O 95%"}, {"frequency_cm-1": 493, "symmetry": "E1 (⊥ c)", "relative_intensity": 20, "raman_active": true, "kinetic_energy": "O 97%"}, {"frequency_cm-1": 495, "symmetry": "E2", "relative_intensity": null, "raman_active": true, "kinetic_energy": "O 95%"}, {"frequency_cm-1": 544, "symmetry": "A (∥ c)", "relative_intensity": 10, "raman_active": true, "kinetic_energy": "O 99%"}, {"frequency_cm-1": 554, "symmetry": "E2", "relative_intensity": null, "raman_active": true, "kinetic_energy": "O 99%"}, {"frequency_cm-1": 561, "symmetry": "E1 (⊥ c)", "relative_intensity": 0, "raman_active": true, "kinetic_energy": "O 99%"}, {"frequency_cm-1": 567, "symmetry": "A (∥ c)", "relative_intensity": 20, "raman_active": true, "kinetic_energy": "O 98%", "motion": "stretches W–O"}, {"frequency_cm-1": 571, "symmetry": "B", "relative_intensity": null, "raman_active": false, "kinetic_energy": "O 97%", "motion": "stretches W–O"}, {"frequency_cm-1": 598, "symmetry": "E2", "relative_intensity": null, "raman_active": true, "kinetic_energy": "O 92%", "motion": "bends BO₃ groups"}, {"frequency_cm-1": 598, "symmetry": "B", "relative_intensity": null, "raman_active": false, "kinetic_energy": "O 98%"}, {"frequency_cm-1": 613, "symmetry": "E1 (⊥ c)", "relative_intensity": 12, "raman_active": true, "kinetic_energy": "O 92%", "motion": "bends BO₃ groups"}, {"frequency_cm-1": 680, "symmetry": "A (∥ c)", "relative_intensity": 13, "raman_active": true, "kinetic_energy": "B 79%, O 21%", "motion": "bends BO₃ groups"}, {"frequency_cm-1": 682, "symmetry": "E2", "relative_intensity": null, "raman_active": true, "kinetic_energy": "O 93%", "motion": "stretches W–O"}, {"frequency_cm-1": 694, "symmetry": "E1 (⊥ c)", "relative_intensity": 69, "raman_active": true, "kinetic_energy": "O 95%", "motion": "stretches W–O"}, {"frequency_cm-1": 786, "symmetry": "B", "relative_intensity": null, "raman_active": false, "kinetic_energy": "B 79%, O 21%", "motion": "bends BO₃ groups"}, {"frequency_cm-1": 826, "symmetry": "B", "relative_intensity": null, "raman_active": false, "kinetic_energy": "O 99%", "motion": "stretches W–O"}, {"frequency_cm-1": 832, "symmetry": "A (∥ c)", "relative_intensity": 11, "raman_active": true, "kinetic_energy": "O 99%", "motion": "stretches W–O"}, {"frequency_cm-1": 940, "symmetry": "B", "relative_intensity": null, "raman_active": false, "kinetic_energy": "O 100%", "motion": "stretches B–O symmetrically"}, {"frequency_cm-1": 950, "symmetry": "A (∥ c)", "relative_intensity": 0, "raman_active": true, "kinetic_energy": "O 100%", "motion": "stretches B–O symmetrically"}, {"frequency_cm-1": 1274, "symmetry": "E2", "relative_intensity": null, "raman_active": true, "kinetic_energy": "B 73%, O 27%", "motion": "stretches B–O antisymmetrically"}, {"frequency_cm-1": 1326, "symmetry": "E1 (⊥ c)", "relative_intensity": 100, "raman_active": true, "kinetic_energy": "B 74%, O 26%", "motion": "stretches B–O antisymmetrically"}]}, "ground_state": {"method": "r²SCAN", "program": "our DFT code", "energy_above_hull_meV_per_atom": 0, "magnetic_order_without_4f_moments": "none"}, "notes_on_the_results": {"notes": ["The Born charges, as means over directions and each element's atoms, are 4.06 for Sm, 6.30 for W, 2.20 for B and −2.30 for O. A line's dipole needn't follow from the mean Born charges, since their principal values run from 0.88 to 2.85 for B and from −4.05 to −1.05 for O."]}, "run_times": {"this_property": ["Our DFT code, r²SCAN DFPT Γ-point phonons, permittivity and Born charges with their ground state (28 atoms, 45 k-points): 74 min on 4 vCPUs (Intel Xeon 6975P-C)."]}}